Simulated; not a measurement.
{"reaction": "AlFCl2 → AlFCl + Cl", "what": "Loss of Cl from dichlorofluoroaluminium as a radical, in the gas", "about": "Each species is calculated as one uncharged molecule in vacuum, in its lowest form found, whatever its form in a real solid, liquid or vapour. Molecules are chosen to fill series, and some have never been made.", "series": ["Loss of Cl from MFCl2 as a radical, in the gas", "Loss of X from AlFX2 as a radical, in the gas", "Loss of Cl from AlCl2Z as a radical, in the gas", "Loss of Cl from AlClₙF₃₋ₙ as a radical, in the gas"], "method": {"program": "The DFT code, in Gaussian basis sets, with all electrons and scalar relativity (X2C).", "structures": "Shapes, conformers and spins were searched with the learned potential OrbMol-v2. The lowest few of each spin were then relaxed in PBE0-D3(BJ), which also gave the harmonic vibrations. That used x2c-TZVPPall on C and H, and the energies' basis on other atoms.", "energies": "Single points on those structures, each with a search for lower electronic states, in x2c-TZVPPall (quadruple zeta from K on) with added diffuse functions, and with no counterpoise correction. Open shells are unrestricted, and so is a singlet where that lowers it. Each species has the spin that is lowest in ωB97M-V, which is the main method. ωB97M(2) is a double hybrid.", "CCSD(T)": "On restricted Hartree–Fock orbitals, in x2c-TZVPPall, plus MP2's change on going to x2c-QZVPPall with added diffuse functions. Hf to Hg instead have cc-pwCVTZ-PP and cc-pwCVQZ-PP, with core potentials. The valence is correlated, with any shells just under it, and the rest is frozen. It isn't extrapolated to a complete basis.", "thermal_terms": "An ideal gas at 1 bar, of rigid rotors with PBE0-D3(BJ)'s unscaled harmonic vibrations. The entropy of modes under about 100 cm⁻¹ is damped by Grimme's formula. Only one conformer counts, so entropies and free energies of floppy molecules are rough. All the methods share these terms, and the spin–orbit shift.", "charges_and_bond_orders": "Intrinsic charges and spin populations come from the DFT code's own form of intrinsic atomic orbitals, and bond orders are Wiberg–Mayer indices in similar orbitals.", "spin_orbit_coupling": "Only degenerate radicals' first-order lowering is counted, from their PBE0 orbitals, or for a free atom from the DFT code's built-in PBE atom."}, "check_against_measurements": "This reaction counts as unchecked, as the check had too few cases like it. On 36 measured main-group bond enthalpies (nearly all to H, halogens or alkyls, and none of them to Ga or In), ωB97M-V is off by a mean of 10 kJ/mol (3.1%), and passes the marks that were set beforehand.", "check_of_the_search": "Of 139 random reactions that were searched again, with 2.5 times the effort and other random starts, 0 of 263 species and 2 of 32 saddles came out over 4 kJ/mol lower. The largest fall in a barrier was 41 kJ/mol (13%). The reaction enthalpies moved by a mean of 0.1 kJ/mol (0.04%). That leaves out 1 whose repeat hadn't ended.", "products_less_reactants": {"enthalpy_at_298_K_kJ_per_mol": {"ωB97M-V": 490.0, "PBE0-D3(BJ)": 470.5, "r²SCAN-D4": 475.8, "ωB97M(2)": 479.2, "CCSD(T)": 481.4}, "agreement": "The 5 values agree on its sign. They span 20 kJ/mol, or 4% of ωB97M-V's.", "its_parts_kJ_per_mol": {"ωB97M-V electronic energy": 497.0, "spin–orbit shift": -3.7, "PBE0-D3(BJ) zero-point energy": -6.1, "heating to 298 K": 2.8}, "PBE0-D3(BJ)_entropy_at_298_K_J_per_mol_K": 138, "ωB97M-V_Gibbs_energy_at_1_bar_kJ_per_mol": {"298 K": 449, "500 K": 421, "700 K": 393}, "D3(BJ)_dispersion's_part_of_PBE0's_value_kJ_per_mol": 3.8}, "the_broken_bond_in_PBE0-D3(BJ)": {"ligand": "Cl", "distances_Å": {"Al–Cl": 2.064}, "bond_order": 0.98, "relaxed_force_constant_N_per_m": 289, "ligand's_intrinsic_charge_e": -0.35, "ligand's_Bader_charge_e": -0.8, "electronic_energy_to_part_the_unrelaxed_fragments_kJ_per_mol": 477, "their_relaxation_afterwards_kJ_per_mol": {"the rest": -1, "the ligand": 0}}, "ceilings_on_the_rate": {"method": "A rough ceiling, as no path was searched: the equilibrium constant, times the rate at which the two products would rejoin if every collision of hard spheres 5 Å across did so, and at most kT/h. A barrier to rejoining, a change of spin or the need to line up makes the real rate lower, perhaps by powers of ten. It's the forward rate alone, in the high-pressure limit, so a small molecule at a reactor's pressure can be far slower, and a surface far faster. The rates aren't checked against measurements, and an error of 10 kJ/mol changes one 8-fold at 300 °C. The methods share their entropies, whose error can be tenfold too, and isn't in the spread.", "200 °C": {"log10_of_the_rate_per_s": {"ωB97M-V": -37.0, "PBE0-D3(BJ)": -34.8, "r²SCAN-D4": -35.4, "ωB97M(2)": -35.8, "CCSD(T)": -36.0}, "spread_across_methods_in_powers_of_ten": 2.2, "in_ωB97M-V": {"set_by": "the products' parting", "ΔH_kJ_per_mol": 490, "log10_of_the_prefactor_of_exp(−ΔH/RT)_per_s": 17.1}}, "300 °C": {"log10_of_the_rate_per_s": {"ωB97M-V": -27.6, "PBE0-D3(BJ)": -25.8, "r²SCAN-D4": -26.3, "ωB97M(2)": -26.6, "CCSD(T)": -26.8}, "spread_across_methods_in_powers_of_ten": 1.8, "in_ωB97M-V": {"set_by": "the products' parting", "ΔH_kJ_per_mol": 490, "log10_of_the_prefactor_of_exp(−ΔH/RT)_per_s": 17.1}}, "400 °C": {"log10_of_the_rate_per_s": {"ωB97M-V": -21.0, "PBE0-D3(BJ)": -19.5, "r²SCAN-D4": -19.9, "ωB97M(2)": -20.1, "CCSD(T)": -20.3}, "spread_across_methods_in_powers_of_ten": 1.5, "in_ωB97M-V": {"set_by": "the products' parting", "ΔH_kJ_per_mol": 490, "log10_of_the_prefactor_of_exp(−ΔH/RT)_per_s": 17.1}}}, "species": [{"species": "AlFCl2", "name": "dichlorofluoroaluminium", "formula": "AlCl2F", "spin": "singlet", "starts_relaxed": {"by the learned potential": 16, "by DFT, until clearly higher": 3}, "in_PBE0-D3(BJ)": {"bonds_to_the_centre": [{"ligand": "F", "count": 1, "distances_Å": {"Al–F": 1.633}, "bond_order": 0.65, "relaxed_force_constant_N_per_m": 493, "ligand's_intrinsic_charge_e": -0.6}, {"ligand": "Cl", "count": 2, "distances_Å": {"Al–Cl": 2.064}, "bond_order": 0.98, "relaxed_force_constant_N_per_m": 289, "ligand's_intrinsic_charge_e": -0.35}], "angles_degrees": {"Cl–Al–Cl": [121], "Cl–Al–F": [119]}, "centre's_charge_e": {"intrinsic": 1.3, "Bader": 2.46}, "dipole_moment_D": 0.49, "highest_filled_level_eV": -9.66, "orbital_gap_eV": 8.11, "zero_point_energy_kJ_per_mol": 15.2, "entropy_at_298_K_J_per_mol_K": 311, "strongest_harmonic_infrared_bands_[cm⁻¹,km/mol]": [[201, 23], [232, 56], [438, 7], [636, 213], [886, 146]], "atoms_Å": "Al 0.000 0.000 0.000; F 0.338 0.968 -1.271; Cl 1.447 -0.322 1.436; Cl -1.865 -0.874 0.135"}}, {"species": "AlFCl", "name": "chlorofluoroaluminium", "formula": "AlClF", "spin": "doublet", "⟨S²⟩_in_ωB97M-V": 0.751, "starts_relaxed": {"by the learned potential": 8, "by DFT, until clearly higher": 3}, "in_PBE0-D3(BJ)": {"bonds_to_the_centre": [{"ligand": "F", "count": 1, "distances_Å": {"Al–F": 1.648}, "bond_order": 0.68, "relaxed_force_constant_N_per_m": 446, "ligand's_intrinsic_charge_e": -0.6}, {"ligand": "Cl", "count": 1, "distances_Å": {"Al–Cl": 2.1}, "bond_order": 1.02, "relaxed_force_constant_N_per_m": 241, "ligand's_intrinsic_charge_e": -0.36}], "angles_degrees": {"Cl–Al–F": [119]}, "centre's_charge_e": {"intrinsic": 0.97, "Bader": 1.7}, "centre's_intrinsic_spin_population": 0.86, "dipole_moment_D": 1.67, "highest_filled_level_eV": -6.89, "orbital_gap_eV": 3.52, "zero_point_energy_kJ_per_mol": 9.1, "entropy_at_298_K_J_per_mol_K": 284, "strongest_harmonic_infrared_bands_[cm⁻¹,km/mol]": [[186, 18], [504, 90], [833, 134]], "atoms_Å": "Al 0.000 0.000 0.000; F -0.321 0.930 1.322; Cl 1.999 -0.374 -0.524"}}, {"species": "Cl", "name": "chlorine atom", "formula": "Cl", "smiles": "[Cl]", "spin": "doublet", "⟨S²⟩_in_ωB97M-V": 0.752}], "run_times": ["search over shapes, conformers and spins, with the learned potential OrbMol-v2, 2 runs (3 to 4 atoms): 12 to 13 s each on 4 vCPUs (AMD EPYC).", "PBE0-D3(BJ) relaxations and vibrations, in the DFT code, 3 runs (1 to 4 atoms): 5 to 41 s each on 4 vCPUs (AMD EPYC, Intel Xeon).", "single points in four functionals, with PBE0's charges and bond orders, in the DFT code, 3 runs (1 to 4 atoms): 7 to 16 s each on 4 vCPUs (AMD EPYC, Intel Xeon).", "CCSD(T) in a triple-zeta basis, and MP2 in a quadruple-zeta one, in the DFT code (4 atoms): 8 s on 8 vCPUs (AMD EPYC).", "CCSD(T) in a triple-zeta basis, and MP2 in a quadruple-zeta one, in the DFT code, 2 runs (1 to 3 atoms): 4 to 11 s each on 4 vCPUs (AMD EPYC).", "PBE0-D3(BJ) single points of the two unrelaxed fragments, in the DFT code (3 atoms): 5 s on 4 vCPUs (AMD EPYC)."]}